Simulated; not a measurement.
{"formula": "Mo3Re2C", "space_group": "P4_132", "property": "relaxed structure and formation energy", "method": {"name": "r²SCAN", "program": "dft", "known_error": "On alloys and other crystals with few anions or none in our tests, it missed measured formation enthalpies by 0.05 eV per atom and volumes by 1.5% on average. Its competing phases and elements may have used any of our builds. Put on one zero, their energies agreed within 0.13 meV per atom in nine of ten, but about one magnetic run in fifty ended in another state."}, "notes": ["A learned potential took the relaxation's first steps, and DFT finished it. No distortion of lower symmetry was looked for, except any that an order of spins or orbitals brings, so the crystal may be unstable against one.", "The values with spin–orbit coupling rest on a further run, with no atom moved. All the others leave it out.", "The hull is built from a list of measured and predicted phases of these elements, in the same method. Most of those were relaxed by a learned potential and then loosely by DFT, which in a few left the potential's cell as it was.", "In our tests the cohesive energies of 22 transition metals missed by 0.4 eV per atom on average, and a compound carries its elements' errors in proportion.", "The states at the Fermi level are averaged over about 0.1 eV.", "The formation energy is relative to bcc Mo, hcp Re and graphite.", "Our list of phases has no other structure of this formula, so none was compared."], "values": {"formation_energy_eV_per_atom": 0.004, "energy_above_hull_meV_per_atom": 82, "cohesive_energy_eV_per_atom": 6.59, "band_gap_eV": 0.0, "states_at_fermi_level_per_eV_per_atom": 0.8, "unenhanced_sommerfeld_coefficient_mJ_per_K2_per_mol_of_atoms": 1.88, "density_g_per_cm3": 13.59, "volume_Å3_per_atom": 13.69, "magnetic_order": "none", "formation_energy_with_spin_orbit_eV_per_atom": 0.008, "band_gap_with_spin_orbit_eV": 0.0, "states_at_fermi_level_with_spin_orbit_per_eV_per_atom": 0.8, "dimensions_of_bonding": 3, "is_polar": false, "nearest_neighbours_Å": {"Mo–C": 2.16, "Re–Re": 2.56}, "neighbours": {"Mo": "2 C at 2.16 Å (157° apart), 6 Re (2 at 2.84, 2 at 2.86 and 2 at 2.94 Å) and 6 Mo (2 at 2.86 and 4 at 2.92 Å)", "Re": "3 Re at 2.56 Å and 9 Mo (3 at 2.84, 3 at 2.86 and 3 at 2.94 Å)", "C": "6 Mo at 2.16 Å"}, "lowest_mixture_of_other_formulas": [{"formula": "Mo2C", "space_group": "Pbcn", "share_of_atoms": 0.5, "formation_energy_eV_per_atom": -0.132, "structure_is_from": "the Materials Project"}, {"formula": "Mo5Re24", "space_group": "I-43m", "share_of_atoms": 0.403, "formation_energy_eV_per_atom": -0.031, "structure_is_from": "the Materials Project"}, {"formula": "Mo", "share_of_atoms": 0.097}], "energy_above_that_mixture_meV_per_atom": 82}, "structure": {"cell": {"a": 6.901}, "sites": [["Mo", "12d", 0.125, 0.2061, 0.4561], ["Re", "8c", 0.0686, 0.0686, 0.0686], ["C", "4a", 0.375, 0.375, 0.375]], "relaxed_in": "r²SCAN", "before_relaxation": {"source": "a calculated one from the Materials Project", "space_group": "P4_132", "cell": {"a": 6.948}, "sites": [["Mo", "12d", 0.125, 0.205, 0.455], ["Re", "8c", 0.0666, 0.0666, 0.0666], ["C", "4a", 0.375, 0.375, 0.375]]}}, "notes_on_the_results": {"notes": ["The relaxed crystal is itself among the listed phases, one from the Materials Project, and the Materials Project or the COD lists a sample in its space group.", "No lower state came from starting with parallel or opposed spins."]}, "run_times": {"relaxation_and_ground_state": ["The learned potential PET-MAD, first guess at the structure, which DFT may not use (24 atoms): 13 s on 4 vCPUs (Intel Xeon).", "r²SCAN single point, 11 runs (24 atoms): from 9 s (5×5×5 k-mesh, light settings) to 72 s (5×5×5 k-mesh, spin-polarised, light settings) on 4 vCPUs, summing to 8.3 min.", "r²SCAN single point (24 atoms, 5×5×5 k-mesh, spin-polarised, light settings): 56 s on 16 vCPUs (Intel Xeon).", "r²SCAN single point (48 atoms, 64 k-points, spin-polarised, light settings): 5 s on one H100 GPU.", "r²SCAN relaxation (24 atoms, 128 k-points, 5 steps): 2.9 min on 4 vCPUs (AMD EPYC 7R43).", "r²SCAN single point with band energies (24 atoms, 128 k-points, bands at 48 k-points): 1.9 min on 4 vCPUs (Intel Xeon Platinum 8259CL).", "r²SCAN single point with density of states (24 atoms, 54 k-points, 432-point k-mesh for the density of states): 25 s on 4 vCPUs (AMD EPYC 9R45).", "r²SCAN+SOC single point with density of states (24 atoms, 54 k-points, 432-point k-mesh for the density of states): 85 s on 16 vCPUs (Intel Xeon).", "Together these used 93 vCPU-minutes and 5 s of an H100."]}}